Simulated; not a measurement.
{"series": "Ni on Li's site in different crystals", "what_changes": "the host, in order of its band gap", "about": "These values are gathered from the members' own records, and the series may have further members that aren't given here. A pair of members is compared in the methods that have both. The methods disagree on it if two put it in opposite orders, each by more than any stated margin, and it's otherwise too close to tell if one is within that margin. Signs are counted likewise. A percentage is null where the mean size is within the margin. Agreement between methods doesn't show that they're right.", "quantities": [{"quantity": "the donor level, at which it stops being positive, in eV below the conduction-band bottom", "methods_and_checks": ["Each member is one guest atom in a supercell at one k-point, corrected for the cell's size, and usually by a larger cell in r²SCAN, which in narrow gaps has four. With VASP its structures were searched for in PBEsol and relaxed in r²SCAN, with rVV10 where that is named. The hybrids HSE06 and DD-RSH-CAM, in our DFT code, start mainly from those and from each other's, and r²SCAN's levels are set against HSE06's band edges, so the three aren't independent. Spin–orbit coupling is left out. Where an element has several sites, members may be on different ones. A value that isn't settled is left out, and the members' own records have further doubts. On 104 measured levels r²SCAN was 14% of the gap off on average, which passed our mark. It missed on 3d metals on a site and in Ge. On 105 measured levels HSE06 was 13% of the gap off on average, which passed our mark. It missed on 3d metals on a site, on interstitials and in Ge. On 98 measured levels DD-RSH-CAM was 16% of the gap off on average, which passed our mark. It missed on 3d metals on a site, on interstitials, in Ge, on single acceptors, on interstitial hydrogen and on 3d metals. The tests of the method as it's run here weren't blind: the calculation, and our rules for which values count, were refined after results on those cases had been seen, though nothing was fitted to them. In earlier blind tests against measurement, all three passed our mark on hydrogen and missed it on single donors, and r²SCAN passed it on 3d metals and missed it on single acceptors. A level in the gap is never negative, so the tally of signs says nothing here."], "members": [{"member": "LiNbO3 (R3c)", "note": "It is (+1/−1) in r²SCAN.", "r²SCAN": 0.49, "HSE06": 0.49, "DD-RSH-CAM": 0.92}, {"member": "LiTaO3 (R3c)", "note": "It is (+1/−1) in r²SCAN. It isn't settled in DD-RSH-CAM.", "r²SCAN": 0.74, "HSE06": 0.55}], "agreement": {"margin": 0.05, "all methods": {"on_each_member's_sign": {"agree": 2, "disagree": 0}, "on_each_pair's_order": {"agree": 1, "disagree": 0}}, "HSE06 against r²SCAN": {"on_each_member's_sign": {"agree": 2, "disagree": 0}, "on_each_pair's_order": {"agree": 1, "disagree": 0}, "mean_difference": -0.095, "mean_absolute_difference_as_percent_of_the_mean_size": 15.4, "mean_absolute_difference_in_changes_between_members_as_percent_of_their_mean_size": 76.0}}}, {"quantity": "the acceptor level, at which it turns negative, in eV above the valence-band top", "methods_and_checks": ["Each member is one guest atom in a supercell at one k-point, corrected for the cell's size, and usually by a larger cell in r²SCAN, which in narrow gaps has four. With VASP its structures were searched for in PBEsol and relaxed in r²SCAN, with rVV10 where that is named. The hybrids HSE06 and DD-RSH-CAM, in our DFT code, start mainly from those and from each other's, and r²SCAN's levels are set against HSE06's band edges, so the three aren't independent. Spin–orbit coupling is left out. Where an element has several sites, members may be on different ones. A value that isn't settled is left out, and the members' own records have further doubts. On 104 measured levels r²SCAN was 14% of the gap off on average, which passed our mark. It missed on 3d metals on a site and in Ge. On 105 measured levels HSE06 was 13% of the gap off on average, which passed our mark. It missed on 3d metals on a site, on interstitials and in Ge. On 98 measured levels DD-RSH-CAM was 16% of the gap off on average, which passed our mark. It missed on 3d metals on a site, on interstitials, in Ge, on single acceptors, on interstitial hydrogen and on 3d metals. The tests of the method as it's run here weren't blind: the calculation, and our rules for which values count, were refined after results on those cases had been seen, though nothing was fitted to them. In earlier blind tests against measurement, all three passed our mark on hydrogen and missed it on single donors, and r²SCAN passed it on 3d metals and missed it on single acceptors. A level in the gap is never negative, so the tally of signs says nothing here."], "members": [{"member": "LiNbO3 (R3c)", "note": "It is (+1/−1) in r²SCAN. It isn't settled in HSE06.", "r²SCAN": 4.54, "DD-RSH-CAM": 5.46}, {"member": "LiTaO3 (R3c)", "note": "It is (+1/−1) in r²SCAN. It isn't settled in DD-RSH-CAM.", "r²SCAN": 4.69, "HSE06": 5.26}]}, {"quantity": "formation energy from the elements at 0 K, with the Fermi level in mid-gap, in eV", "methods_and_checks": ["The guest comes from its element at 0 K, and any atom that it replaces returns to its own, so no compound limits their chemical potentials. The Fermi level is in the middle of HSE06's gap, and each method has its own lowest charge there. The elements have r²SCAN's structures and magnetic orders in each method, but for weak moments and moves worth under 0.05 eV, and any change that r²SCAN found in a larger supercell is added in each. Unless it's noted otherwise, the r²SCAN and rev-vdW-DF2 values are VASP's, shifted by our DFT code's difference from it on single points in r²SCAN. The HSE06 value comes from the same code and supercells as its levels, with no dispersion forces. The rev-vdW-DF2 value comes from single points in VASP on r²SCAN's structures and spins, at each charge within 0.5 eV of the lowest in r²SCAN. HSE06's and rev-vdW-DF2's formation energies haven't been checked against measurements."], "members": [{"member": "LiNbO3 (R3c)", "r²SCAN": 1.63, "rev-vdW-DF2": 2.54}, {"member": "LiTaO3 (R3c)", "note": "HSE06's value rests on elemental Ni, and a hybrid is poorly suited to a magnetic metal.", "r²SCAN": 1.97, "HSE06": 1.14, "rev-vdW-DF2": 2.87}], "agreement": {"margin": 0.1, "all methods": {"on_each_member's_sign": {"agree": 2, "disagree": 0}, "on_each_pair's_order": {"agree": 1, "disagree": 0}}, "rev-vdW-DF2 against r²SCAN": {"on_each_member's_sign": {"agree": 2, "disagree": 0}, "on_each_pair's_order": {"agree": 1, "disagree": 0}, "mean_difference": 0.905, "mean_absolute_difference_as_percent_of_the_mean_size": 50.3, "mean_absolute_difference_in_changes_between_members_as_percent_of_their_mean_size": 2.9}}}]}